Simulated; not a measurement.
{"formula": "Ti5Ta2Nb2", "space_group": "P-1", "property": "electric field gradients and quadrupole couplings", "method": {"name": "r²SCAN", "program": "dft", "known_error": "In our tests on 74 crystals, none a known magnet or with a U, 83 quadrupole couplings lay typically 10% from the measured ones, but small ones can be far off, and in four salts with nearly degenerate d orbitals Fe's Mössbauer splittings were mostly 1.6 to 3 times too large."}, "notes": ["The gradients are for atoms at rest. Vzz is the tensor's principal value of largest size. A coupling is the size of eQVzz/h, for the isotope's tabulated quadrupole moment Q (Stone, IAEA, INDC(NDS)-0833, 2021). A site's number counts its element's sites in the structure's order.", "Spin–orbit coupling is left out, which can move the gradients at and beside Ta. In our tests it moved some heavy elements' by next to nothing, and Bi's in Bi₂Se₃ by over half.", "The gradients are those of the magnetic state, whose order, uneven filling of the orbitals or slight distortion can give a site a gradient or an asymmetry that the structure's symmetry forbids. Where it makes a site's atoms differ, the largest is given. An NQR line leaves out the hyperfine field of that order, which would split it."], "caution": "Some of these results are doubtful; see the notes after them.", "structure": {"cell": {"a": 2.827, "b": 7.18, "c": 8.069, "alpha": 100.52, "beta": 90.62, "gamma": 100.13}, "sites": [["Ti", "1a", 0, 0, 0], ["Ti", "2i", 0.1538, 0.3276, 0.5494], ["Ti", "2i", 0.5723, 0.3344, 0.2183], ["Ta", "2i", 0.2474, 0.6659, 0.1194], ["Nb", "2i", 0.3461, -0.0012, 0.6658]], "relaxed_in": "r²SCAN", "starting_structure": "a calculated one from the Alexandria database"}, "values": {"sites": {"Ti1": {"Vzz_1e21_V_per_m2": -1.21, "asymmetry": 0.93, "isotope": "49Ti", "quadrupole_coupling_size_MHz": 7.22, "highest_NQR_line_MHz": 1.4}, "Ti2": {"Vzz_1e21_V_per_m2": -1.72, "asymmetry": 0.99, "isotope": "49Ti", "quadrupole_coupling_size_MHz": 10.3, "highest_NQR_line_MHz": 1.97}, "Ti3": {"Vzz_1e21_V_per_m2": -1.61, "asymmetry": 0.31, "isotope": "49Ti", "quadrupole_coupling_size_MHz": 9.59, "highest_NQR_line_MHz": 2.03}, "Ta": {"Vzz_1e21_V_per_m2": 9.13, "asymmetry": 0.07, "isotope": "181Ta", "quadrupole_coupling_size_MHz": 700, "highest_NQR_line_MHz": 150}, "Nb": {"Vzz_1e21_V_per_m2": 3.06, "asymmetry": 0.72, "Vzz_axis": "at 38° to its shortest bond (to Ta)", "isotope": "93Nb", "quadrupole_coupling_size_MHz": 23.6, "highest_NQR_line_MHz": 3.77}}}, "ground_state": {"method": "r²SCAN", "program": "dft", "energy_above_hull_meV_per_atom": 61, "magnetic_order": "antiferromagnetic"}, "notes_on_the_results": {"notes": ["By Löwdin's projections, Nb's d orbitals hold 4.59 electrons, and dxy + dx²−y² − (dxz + dyz)/2 − dz² is −0.05, with z along the axis of Vzz. These counts move charge from anions to cations, so they compare only between sites with like neighbours, and to about 0.03 electron. A positive imbalance makes Vzz more positive, but uneven p orbitals, which aren't counted, often outweigh it.", "At Ti1, Ti2, Ti3 and Ta, a coarser mesh of k-points may change the gradient by up to a quarter, or by 0.04 × 10²¹ V/m² where it is small.", "Where the asymmetry is near 1, Vzz's sign and axis say little.", "The remaining notes are on the crystal's structure and ground state.", "DFT often gives a metal weak moments that the real one lacks, so this one's may not be real."]}, "run_times": {"this_property": ["r²SCAN single point with electric field gradients, 2 runs (18 atoms, spin-polarised): 1.9 min (300 k-points) and 3.4 min (616 k-points) on 16 vCPUs (AMD EPYC).", "r²SCAN single point (18 atoms, 312 k-points, spin-polarised): 2.6 min on 16 vCPUs (AMD EPYC).", "Together these used 2.1 vCPU-hours."]}}